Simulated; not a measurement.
{"series": "Core levels of the products of the adsorption of oxidants on bare Cu(100)", "what_changes": "the oxidant", "about": "These values are gathered from the members' own records, and the series may have further members that aren't given here. A pair of members is compared in the methods that have both. The methods disagree on it if two put it in opposite orders, each by more than any stated margin, and it's otherwise too close to tell if one is within that margin. Signs are counted likewise. A percentage is null where the mean size is within the margin. Agreement between methods doesn't show that they're right.", "quantities": [{"quantity": "O 1s binding energy from the Fermi level, in eV", "methods_and_checks": ["Plane-wave PAW DFT in VASP 6.6.1, as the difference of total energies with and without a core hole, corrected on a surface for the hole's periodic images. Each functional takes the same structure, which r²SCAN+rVV10 in our DFT code relaxed, mostly from a learned potential's proposal. Each element's binding energies are tied to one measured line, so the functionals' agreement on their size shows little, and it's their changes between members that test them. The runs have a frozen core, and on our test molecules r²SCAN's 2p shifts of Al, Si, P and S were on average 6 to 7% larger than all-electron PySCF's, by up to 0.6 eV, and some metals' were off by as large a share or more. A small shift whose initial- and final-state parts nearly cancel can be off by a larger one. A member with unlike atoms of an element gives the sort that its note names. Unless the quantity names an element, that atom can be of another element from one member to the next, as the one that binds comes first. Outside metals each face has its own zero, its vacuum level, so a change of binding energy between faces includes that of their potentials, and spectra wouldn't show it as it stands. Members can differ in their site and coverage, and their own records have the known errors."], "members": [{"member": "H2O2", "note": "1s of O in OH, bonded to H, and to 4 Cu of the surface", "r²SCAN": 531.41, "RPBE": 531.39, "PBEsol": 531.51}, {"member": "O3", "note": "1s of O, bonded to 4 Cu of the surface", "r²SCAN": 528.98, "RPBE": 529.12, "PBEsol": 529.35}, {"member": "N2O", "note": "1s of O, bonded to 4 Cu of the surface", "r²SCAN": 529.26, "RPBE": 529.37, "PBEsol": 529.59}], "agreement": {"margin": 0.1, "all methods": {"on_each_member's_sign": {"agree": 3, "disagree": 0}, "on_each_pair's_order": {"agree": 3, "disagree": 0}}, "RPBE against r²SCAN": {"on_each_member's_sign": {"agree": 3, "disagree": 0}, "on_each_pair's_order": {"agree": 3, "disagree": 0}, "mean_difference": 0.0767, "mean_absolute_difference_as_percent_of_the_mean_size": 0.0, "mean_absolute_difference_in_changes_between_members_as_percent_of_their_mean_size": 6.6}, "PBEsol against r²SCAN": {"on_each_member's_sign": {"agree": 3, "disagree": 0}, "on_each_pair's_order": {"agree": 3, "disagree": 0}, "mean_difference": 0.267, "mean_absolute_difference_as_percent_of_the_mean_size": 0.1, "mean_absolute_difference_in_changes_between_members_as_percent_of_their_mean_size": 11.1}}}, {"quantity": "shift of the named atom's line from the free molecule's, in eV", "methods_and_checks": ["Plane-wave PAW DFT in VASP 6.6.1, as the difference of total energies with and without a core hole, corrected on a surface for the hole's periodic images. Each functional takes the same structure, which r²SCAN+rVV10 in our DFT code relaxed, mostly from a learned potential's proposal. Each element's binding energies are tied to one measured line, so the functionals' agreement on their size shows little, and it's their changes between members that test them. The runs have a frozen core, and on our test molecules r²SCAN's 2p shifts of Al, Si, P and S were on average 6 to 7% larger than all-electron PySCF's, by up to 0.6 eV, and some metals' were off by as large a share or more. A small shift whose initial- and final-state parts nearly cancel can be off by a larger one. A member with unlike atoms of an element gives the sort that its note names. Unless the quantity names an element, that atom can be of another element from one member to the next, as the one that binds comes first. Outside metals each face has its own zero, its vacuum level, so a change of binding energy between faces includes that of their potentials, and spectra wouldn't show it as it stands. Members can differ in their site and coverage, and their own records have the known errors."], "members": [{"member": "H2O2", "note": "1s of O in OH, bonded to H, and to 4 Cu of the surface; counted from free H2O2's O bonded to H and O", "r²SCAN": -4.88, "RPBE": -5.09, "PBEsol": -4.78}, {"member": "O3", "note": "1s of O, bonded to 4 Cu of the surface; counted from free O3's O bonded to O", "r²SCAN": -8.18, "RPBE": -8.09, "PBEsol": -7.74}, {"member": "N2O", "note": "1s of O, bonded to 4 Cu of the surface; counted from free N2O's O bonded to N", "r²SCAN": -7.95, "RPBE": -7.9, "PBEsol": -7.54}], "agreement": {"margin": 0.1, "all methods": {"on_each_member's_sign": {"agree": 3, "disagree": 0}, "on_each_pair's_order": {"agree": 3, "disagree": 0}}, "RPBE against r²SCAN": {"on_each_member's_sign": {"agree": 3, "disagree": 0}, "on_each_pair's_order": {"agree": 3, "disagree": 0}, "mean_difference": -0.0233, "mean_absolute_difference_as_percent_of_the_mean_size": 1.7, "mean_absolute_difference_in_changes_between_members_as_percent_of_their_mean_size": 9.1}, "PBEsol against r²SCAN": {"on_each_member's_sign": {"agree": 3, "disagree": 0}, "on_each_pair's_order": {"agree": 3, "disagree": 0}, "mean_difference": 0.317, "mean_absolute_difference_as_percent_of_the_mean_size": 4.5, "mean_absolute_difference_in_changes_between_members_as_percent_of_their_mean_size": 10.3}}}, {"quantity": "shift from the substrate's own line, of a surface atom that the species has changed, in eV", "methods_and_checks": ["Plane-wave PAW DFT in VASP 6.6.1, as the difference of total energies with and without a core hole, corrected on a surface for the hole's periodic images. Each functional takes the same structure, which r²SCAN+rVV10 in our DFT code relaxed, mostly from a learned potential's proposal. Each element's binding energies are tied to one measured line, so the functionals' agreement on their size shows little, and it's their changes between members that test them. The runs have a frozen core, and on our test molecules r²SCAN's 2p shifts of Al, Si, P and S were on average 6 to 7% larger than all-electron PySCF's, by up to 0.6 eV, and some metals' were off by as large a share or more. A small shift whose initial- and final-state parts nearly cancel can be off by a larger one. A member with unlike atoms of an element gives the sort that its note names. Unless the quantity names an element, that atom can be of another element from one member to the next, as the one that binds comes first. Outside metals each face has its own zero, its vacuum level, so a change of binding energy between faces includes that of their potentials, and spectra wouldn't show it as it stands. Members can differ in their site and coverage, and their own records have the known errors."], "members": [{"member": "H2O2", "note": "2p3/2 of surface Cu bonded to 8 Cu, and to O of the species", "r²SCAN": -0.43, "RPBE": -0.44, "PBEsol": -0.44}, {"member": "O3", "note": "2p3/2 of surface Cu bonded to 8 Cu, and to O of the species", "r²SCAN": -0.52, "RPBE": -0.49, "PBEsol": -0.49}, {"member": "N2O", "note": "2p3/2 of surface Cu bonded to 8 Cu, and to O of the species", "r²SCAN": -0.46, "RPBE": -0.45, "PBEsol": -0.45}], "agreement": {"margin": 0.1, "all methods": {"on_each_member's_sign": {"agree": 3, "disagree": 0}, "on_each_pair's_order": {"agree": 0, "disagree": 0, "too_close_to_tell": 3}}, "RPBE against r²SCAN": {"on_each_member's_sign": {"agree": 3, "disagree": 0}, "on_each_pair's_order": {"agree": 0, "disagree": 0, "too_close_to_tell": 3}, "mean_difference": 0.01, "mean_absolute_difference_as_percent_of_the_mean_size": 3.5, "mean_absolute_difference_in_changes_between_members_as_percent_of_their_mean_size": null}, "PBEsol against r²SCAN": {"on_each_member's_sign": {"agree": 3, "disagree": 0}, "on_each_pair's_order": {"agree": 0, "disagree": 0, "too_close_to_tell": 3}, "mean_difference": 0.01, "mean_absolute_difference_as_percent_of_the_mean_size": 3.5, "mean_absolute_difference_in_changes_between_members_as_percent_of_their_mean_size": null}}}]}